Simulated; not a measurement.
{"formula": "MgHgS2", "space_group": "P-4m2", "property": "quasiparticle band gap", "method": {"name": "G₀W₀ from r²SCAN, without phonons or spin–orbit coupling, but for the values that name the coupling", "program": "dft", "known_error": "In our tests on 16 semiconductors with heavy atoms, none an oxide, G₀W₀ from r²SCAN missed the measured band gap by 0.2 eV on average without spin–orbit coupling, and by 0.13 with it."}, "notes": ["For the gap with spin–orbit coupling, each band edge is moved as the coupling moves it in r²SCAN.", "The DFT code gives the quasiparticle levels, and our own scripts extrapolate them in plane waves and k-points and interpolate them onto a denser mesh of k-points."], "values": {"band_gap_eV": 2.41, "gap_type": "direct", "valence_top_at": "Γ", "conduction_bottom_at": "Γ", "least_direct_gap_eV": 2.41, "numerical_error_eV": 0.06, "quasiparticle_weight_at_valence_top": 0.76, "quasiparticle_weight_at_conduction_bottom": 0.8, "gap_between_the_same_states_in_r²SCAN_eV": 1.52, "gap_between_the_same_states_with_bare_exchange_eV": 7.5, "band_gap_with_spin_orbit_eV": 2.4, "least_direct_gap_with_spin_orbit_eV": 2.4}, "structure": {"cell": {"a": 4.121, "c": 5.711}, "sites": [["Mg", "1a", 0, 0, 0], ["Hg", "1c", 0.5, 0.5, 0.5], ["S", "2g", 0, 0.5, 0.233]], "relaxed_in": "r²SCAN", "starting_structure": "a calculated one, made by putting other elements into a structure from the Materials Project or the Crystallography Open Database and relaxing it with the learned potential PET-OMat"}, "ground_state": {"method": "r²SCAN", "program": "dft", "energy_above_hull_meV_per_atom": 37, "band_gap_eV": 1.52, "band_gap_with_spin_orbit_eV": 1.51, "magnetic_order": "none"}, "notes_on_the_results": {"notes": ["On 256 k-points, with the screening and the empty bands cut off at 100 eV, G₀W₀'s gap is an unconverged 2.25 eV. Extrapolating the mesh, from 64 and 256 points, changes that by +0.01 eV. Extrapolating the basis, by runs with harder PAW files and cutoffs of up to 400 eV on a coarser mesh, and by a remainder that is fitted to higher cutoffs in small cells, changes it by +0.16 eV. The numerical error is about ±0.06 eV, mostly from the basis.", "Spin–orbit coupling changes r²SCAN's gap by under 0.02 eV."]}, "run_times": {"this_property": ["G₀W₀@r²SCAN quasiparticle energies with their ground state, 6 runs (4 atoms): from 4 s (4 k-points, 241 bands, 100 eV screening cutoff) to 31 s (4 k-points, 1,783 bands, 400 eV screening cutoff) on 4 vCPUs (AMD EPYC), summing to 84 s.", "G₀W₀@r²SCAN quasiparticle energies with their ground state (4 atoms, 256 k-points, 241 bands, 100 eV screening cutoff): 19 s on 16 vCPUs (AMD EPYC).", "r²SCAN single point with band energies, 3 runs (4 atoms, 96 k-points): from 5 s (bands at 11 k-points) to 6 s (bands at 22 k-points) on 4 vCPUs (AMD EPYC), summing to 16 s.", "r²SCAN+SOC single point with band energies (4 atoms, 96 k-points, with a search for the band edges over many further k-points): 7 s on 16 vCPUs (AMD EPYC).", "Together these used 14 vCPU-minutes."]}}